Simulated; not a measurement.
{"formula": "Fe5Rh4Ir", "space_group": "P4/mmm", "property": "Mössbauer parameters", "of": {"nucleus": "193Ir"}, "method": {"name": "r²SCAN", "program": "dft", "known_error": "These runs use the DFT code's usual PAW data, as the ground state did."}, "notes": ["The hyperfine field rests on the calculated magnetic order, leaves out its orbital and dipolar parts, which can be as large, and isn't given as a value. It has hardly been tested at this nucleus, and may be several times off.", "Spin–orbit coupling is left out, which can move the gradients at and beside Ir. In our tests it moved some heavy elements' by next to nothing, and Bi's in Bi₂Se₃ by over half.", "The gradients are those of the magnetic state, whose order, uneven filling of the orbitals or slight distortion can give a site a gradient or an asymmetry that the structure's symmetry forbids.", "The remaining notes are on the crystal's structure and ground state.", "r²SCAN puts the magnetic metals Cr, Fe and Co too low in energy beside many of their compounds, so one that has been made can seem unstable, most of all where that element is among its competing phases.", "The magnetic orders were compared without spin–orbit coupling, which is strong on Rh and Ir, and can change which is lowest.", "r²SCAN can give a metal moments that are too large, or that the real one lacks, and can choose the wrong order."], "structure": {"cell": {"a": 2.994, "c": 14.99}, "sites": [["Fe", "1a", 0, 0, 0], ["Fe", "2g", 0, 0, 0.1995], ["Fe", "2g", 0, 0, 0.3992], ["Rh", "2h", 0.5, 0.5, 0.0998], ["Rh", "2h", 0.5, 0.5, 0.2988], ["Ir", "1d", 0.5, 0.5, 0.5]], "relaxed_in": "r²SCAN", "starting_structure": "a calculated one from the Alexandria database"}, "values": {"sites": {"Ir": {"isomer_shift_mm_per_s": -0.05, "quadrupole_splitting_mm_per_s": 0.05, "Vzz_1e21_V_per_m2": 0.34, "asymmetry": 0, "Vzz_axis": "along c", "contact_hyperfine_field_T": null}}}, "ground_state": {"method": "r²SCAN", "program": "dft", "energy_above_hull_meV_per_atom": 12, "magnetic_order": "ferromagnetic"}, "notes_on_the_results": {"notes": ["The parameters are for atoms at rest. Velocities are for the γ ray of 73 keV. The splitting has the sign of eQVzz, for the ground level's tabulated quadrupole moment Q of +751 mb (Stone, IAEA, INDC(NDS)-0833, 2021).", "At Ir, a coarser mesh of k-points changes the quadrupole splitting by 0.01 mm/s.", "At Ir the calculation gives a contact hyperfine field of −157.7 T, counted as positive along the crystal's net spin moment.", "By Löwdin's projections in the DFT code, Ir's d orbitals hold 8.16 electrons, and dxy + dx²−y² − (dxz + dyz)/2 − dz² is −0.02, with z along the axis of Vzz. These counts move charge from anions to cations, so they compare only between sites with like neighbours, and to about 0.03 electron. A positive imbalance makes Vzz more positive, but uneven p orbitals, which aren't counted, often outweigh it.", "The isomer shift is against Ir metal, from the density at the nucleus by a straight line that is fitted to the measured shifts of 7 sites. So few sites make the known error itself unsure, and five of them are complex ions, which we calculated in salts of our own choice."]}, "run_times": {"this_property": ["r²SCAN single point with electric field gradients (10 atoms, 2,888 k-points, spin-polarised): 1.7 min on 16 vCPUs (Intel Xeon).", "r²SCAN single point with electric field gradients on a coarser k-mesh as a check (10 atoms, 1,350 k-points, spin-polarised): 2.1 min on 4 vCPUs (Intel Xeon).", "r²SCAN single point (10 atoms, 648 k-points, spin-polarised): 3.2 min on 4 vCPUs (Intel Xeon).", "Together these used 48 vCPU-minutes."]}}